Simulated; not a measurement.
{"formula": "Ba2CaSe3", "space_group": "Fddd", "property": "refractive index and optical absorption", "method": {"name": "r²SCAN+rVV10 by independent particles, moved to HSE06's gap, without excitons, local fields, phonons or spin–orbit coupling", "program": "dft", "known_error": "In our tests on 54 crystals with direct gaps over 1.2 eV, it missed the refractive index measured below the gap by 3% on average, while Abbe numbers were about a quarter too high, and absorption near the edge was often only half the measured."}, "notes": ["The onsets share the error of HSE06's gap. In our tests on 150 semiconductors to which it gave 1 to 4 eV, HSE06 missed the measured gap by 0.3 eV on average, and was up to about 1 eV too narrow in ionic ones.", "The remaining notes are on the crystal's structure and ground state.", "The gap in r²SCAN+rVV10 is typically 20 to 30% too narrow, by our tests."], "caution": "Some of these results are doubtful; see the notes after them.", "structure": {"origin_choice": 2, "cell": {"a": 9.023, "b": 12.786, "c": 27.056}, "sites": [["Ba", "16g", 0.125, 0.125, 0.0428], ["Ba", "16g", 0.125, 0.125, 0.3737], ["Ca", "16g", 0.125, 0.125, 0.5413], ["Se", "16e", 0.3957, 0.125, 0.125], ["Se", "32h", 0.115, 0.3658, 0.7123]], "relaxed_in": "r²SCAN+rVV10", "starting_structure": "a calculated one from the Alexandria database"}, "values": {"refractive_index_at_long_wavelengths": 2.22, "electronic_permittivity": 4.95, "refractive_index_at_589_nm": 2.35, "refractive_index_at_589_nm_by_polarisation": {"along a": 2.36, "along b": 2.35, "along c": 2.35}, "birefringence_at_long_wavelengths": 0.005, "birefringence_at_589_nm": 0.008, "abbe_number": null, "onset_of_direct_absorption_at_1_per_μm_eV": 3.06, "onset_above_band_gap_eV": 0.32, "onset_of_direct_absorption_at_10_per_μm_eV": 3.36, "direct_absorption_at_589_nm_per_μm": 0, "efficiency_of_an_ideal_solar_cell_0.5_μm_thick_by_direct_absorption_percent": 3.5}, "ground_state": {"method": "r²SCAN+rVV10", "program": "dft", "energy_above_hull_meV_per_atom": 45, "magnetic_order": "none"}, "notes_on_the_results": {"notes": ["Every transition is moved up by 0.50 eV, which makes the least direct gap 2.75 eV, as in HSE06. That is also its band gap, to within 0.02 eV.", "The transition across r²SCAN+rVV10's least direct gap, at Γ, is forbidden or nearly so: its Kane energy 2|p|²/m is under 0.01 eV. The first transition at that point whose mean Kane energy is 1 eV or more lies 0.35 eV higher.", "Direct absorption that is under 1 per μm, but can still matter in a thick piece, begins at the least direct gap of 2.75 eV.", "Some polarisation reaches 1 per μm at 3.04 eV, and at 3.13 eV all of them do, a spread of 0.09 eV. By axis, it is first reached at 3.04 eV along a, 3.13 eV along b and 3.05 eV along c.", "Up to 10 eV, the mean ε₂, smoothed by 0.1 eV, has a peak of 7.8 at 6.7 eV.", "The mean index rises by 0.1186 from 656 to 486 nm, for an Abbe number of 11.4, which doesn't count, since the crystal absorbs at or near those wavelengths.", "Sunlight (AM1.5G) offers 3.6 mA/cm² above the band gap of 2.74 eV, of which a film 500 nm thick on a mirror, with no reflection at its front, absorbs 1.6. With only the radiative loss of a perfect absorber with that gap, a film's efficiency would be 3.5%.", "Spin–orbit coupling, which is left out, narrows the least direct gap by 0.14 eV, and may move the onsets by as much."]}, "run_times": {"this_property": ["HSE06 single point with band energies (24 atoms, 15 k-points, bands at 4 k-points): 41 s on 32 vCPUs (Intel Xeon).", "r²SCAN+rVV10 single point with independent-particle optics (24 atoms, 24 k-points, 12-point k-mesh for the optics, 350 bands, k·p interpolation between the k-points): 7.2 min on 4 vCPUs (Intel Xeon).", "r²SCAN+rVV10 single point with independent-particle optics (24 atoms, 24 k-points, 1 k-point for the optics, 107 empty bands): 22 s on 16 vCPUs (AMD EPYC).", "Together these used 57 vCPU-minutes."]}}